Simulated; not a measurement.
{"material": "amorphous SiO₂/largely crystalline HfO₂ with an oxide layer of Ti, at 3.6×10¹⁴ cations/cm²", "family": "thinner and thicker dipole layers between amorphous silica and largely crystalline hafnia", "design": {"dopant": "Ti", "codopant": null, "share": 50, "cations": 4}, "added_cations_1e14_per_cm2": {"Ti": 3.63}, "method": "Learned potentials made this structure. NEP89 quenched the two films, and PET-MAD relaxed them, and then, with every mass set to 25 u, melted the middle of the stack at 5000 K, held it at 3200 K for 4.5 ps, cooled it to 1400 K in 9 ps and then to 100 K, and relaxed it. r²SCAN at 500 eV (PAW, Γ point, dipole correction) then relaxed it for up to 12 steps, towards 0.12 eV/Å. Atoms tagged 0 stayed where the potentials put them, and those tagged 2 moved as one body. The undoped stacks' and crystalline oxides' values were calculated beforehand in the DFT code, with the same PAW files. A threshold shift is the vacuum step of a blank, which is the same stack with a layer of HfO₂, less this stack's. The blank's layer has as many cations as this one. What HSE06 adds to the blank is taken from a blank with eight. No cell was tested for whether bonds still join the silica to the hafnia.", "check_against_measurements": "At this dose the method failed its check. With La, Al and Y, mean shifts from the blank were 0.165 V off, where predicting no shift gives 0.166, though the three came out in the measured order. From the stack with no layer, which wasn't the check's zero, they were 0.05 V off. The measured values were interpolated or scaled from other doses, and the other elements and quantities are unchecked at this one. Measured with Ti alone, in other stacks: about +0.25 V for 1 nm of its oxide (Maeng et al., Applied Physics Letters 96, 082905, 2010).", "limits": "There is no silicon channel, gate metal or fixed charge, and the layer was put at the interface by hand. The potentials have no explicit long-range electrostatics. PET-MAD's energies favour large dipoles more than r²SCAN's do, so it probably exaggerates differences between layers. The slab's free faces can set its gap. The melt's height is fixed by an assumed volume for each oxide, which the added thickness mostly repeats.", "note": "This is one small glass. Its step scatters from glass to glass by 0.6 to 1.2 V, depending on the layer, so only the mean of many is a prediction. A state's shares are as the DFT code divides it among the atoms, and another division would give other shares.", "zero_of_the_shifts": "The blank only adds HfO₂ to HfO₂, which should shift nothing, yet its vacuum step lies 0.21 ± 0.05 V from that of the stack with no layer, for an unknown cause. So the zero of these shifts is unsure by about that much, and those from the blank were mostly more negative than the measured ones. This layer's mean shift is negative from the blank and positive from the stack with no layer, so the calculation doesn't show which way it moves a threshold.", "threshold_shift_of_all_cells_V": {"mean": -0.083, "standard_error": 0.065, "cells": 126, "mean_from_the_stack_with_no_layer": 0.122}, "r2SCAN": {"vacuum_step_hafnia_less_silica_eV": -1.857, "slab_gap_eV": 3.017, "highest_filled_state_shares": {"O": 0.93, "Si": 0.07, "Hf": 0.0, "Ti": 0.0}, "lowest_empty_state_shares": {"O": 0.19, "Si": 0.0, "Hf": 0.03, "Ti": 0.78}, "threshold_shift_V": 0.94, "largest_force_left_eV_per_angstrom": 0.118, "dopants": {"Ti": {"effective_coordination_number": 4.27, "oxygen_bond_angstrom": 1.872, "share_of_its_oxygens_on_Si": 0.39, "share_of_its_oxygens_on_Hf": 0.61}}, "Si_O_Si_bridges": 42, "oxygens_on_one_Si": 11, "O_O_bonds": 0}, "structure_from_the_learned_potentials": {"cell_angstrom": [10.5, 10.5, 28.0], "elements": "O Si O O O O O O Si Si O O O Si O O O Si O O Si O O O Si Si O Si Si Si Si O O O O O O Si Si O Si O Si O O O O O Si Si O O O Si O O O Si O O Si O Si O O Si Si O O O O O Hf O O O Hf O O O O O O O O O Hf O Hf O O O O O O O Hf O O O O O Hf O Hf O O O Hf O Hf Hf Hf O O O Hf O Hf Hf O O O Hf Hf O Hf O Hf O O Hf O O O Hf O Hf Hf Hf O Hf O O O O Ti O O O Ti Ti O O Ti O", "tags": "110000110001111101010001101100011000100010010101110001001001010101101000212111222211222212122122111221111212222212121111211221222122111112122111111111111111", "positions_angstrom": [[2.224, 2.782, 14.701], [0.736, 1.196, 9.441], [7.84, 9.416, 5.852], [8.157, 5.403, 7.641], [1.144, 0.239, 6.099], [3.814, 4.537, 5.839], [6.598, 8.675, 10.573], [6.89, 0.846, 9.829], [5.002, 1.686, 6.374], [2.759, 5.348, 6.802], [5.724, 2.92, 5.628], [3.455, 0.534, 14.404], [0.368, 9.138, 12.455], [3.841, 9.649, 13.623], [8.844, 7.31, 12.569], [5.164, 4.338, 12.423], [7.448, 3.324, 9.15], [10.059, 3.503, 11.179], [1.737, 1.59, 8.221], [1.388, 5.899, 18.398], [8.158, 5.497, 6.014], [0.932, 2.723, 5.901], [3.029, 6.828, 6.22], [9.384, 4.619, 10.138], [9.322, 8.755, 11.999], [9.995, 9.21, 8.904], [9.544, 8.684, 10.366], [2.679, 1.687, 13.588], [6.322, 9.556, 6.418], [4.019, 7.942, 6.836], [8.679, 4.283, 8.692], [5.196, 5.754, 10.235], [0.419, 4.056, 12.42], [1.177, 5.092, 6.701], [6.14, 9.698, 8.036], [0.122, 8.522, 5.856], [1.346, 1.052, 12.912], [4.744, 5.787, 8.698], [5.435, 4.437, 6.083], [9.903, 0.354, 8.954], [5.067, 5.86, 11.877], [5.652, 0.36, 5.758], [0.051, 3.935, 6.479], [3.628, 6.431, 12.358], [9.838, 3.474, 7.873], [5.16, 2.714, 10.356], [8.956, 8.503, 7.892], [1.44, 0.13, 10.441], [1.504, 10.205, 11.99], [6.248, 2.245, 9.268], [4.578, 7.365, 8.273], [5.369, 8.294, 6.004], [9.338, 4.465, 5.525], [7.725, 6.332, 13.256], [8.583, 6.984, 5.614], [2.973, 9.179, 6.745], [0.446, 2.54, 10.24], [1.333, 9.26, 6.702], [5.412, 1.902, 7.92], [3.639, 2.256, 12.431], [9.041, 8.372, 6.27], [5.442, 9.701, 13.457], [1.845, 1.586, 6.601], [8.328, 9.903, 12.631], [5.596, 4.886, 7.645], [5.09, 2.8, 11.977], [6.569, 9.802, 9.566], [3.397, 1.702, 6.192], [7.487, 9.56, 15.307], [3.217, 5.222, 8.385], [0.969, 8.95, 8.259], [6.674, 5.241, 5.384], [6.493, 7.785, 22.189], [9.36, 9.496, 18.917], [10.45, 6.047, 22.563], [0.983, 3.885, 16.534], [8.169, 9.318, 17.161], [9.359, 6.047, 18.892], [2.392, 9.543, 22.61], [5.196, 9.534, 22.559], [2.71, 4.288, 20.786], [10.491, 4.299, 20.599], [1.703, 7.98, 16.99], [6.482, 5.064, 17.228], [2.392, 6.037, 22.604], [7.966, 0.789, 20.798], [6.492, 0.786, 22.186], [7.638, 9.539, 22.616], [0.049, 4.226, 18.4], [10.497, 0.79, 20.603], [3.631, 4.19, 17.195], [10.442, 2.55, 22.554], [2.716, 0.788, 20.795], [4.343, 6.124, 18.839], [5.247, 7.78, 20.601], [7.969, 7.793, 20.805], [0.252, 7.693, 18.464], [1.397, 9.555, 18.866], [1.067, 5.99, 14.281], [5.239, 4.285, 20.593], [2.386, 2.542, 22.605], [9.338, 2.501, 18.913], [5.214, 0.888, 18.448], [4.106, 8.064, 17.06], [2.481, 2.466, 16.973], [10.499, 7.804, 20.61], [9.488, 7.778, 16.877], [7.963, 4.294, 20.793], [3.83, 6.037, 21.076], [7.633, 2.539, 22.604], [9.081, 6.043, 21.089], [1.242, 4.291, 22.183], [0.6, 4.088, 14.427], [5.245, 0.781, 20.598], [8.932, 2.514, 11.866], [5.195, 6.03, 22.555], [5.384, 8.058, 18.519], [6.45, 2.388, 17.714], [8.132, 6.083, 16.804], [3.013, 6.301, 17.152], [5.191, 2.538, 22.552], [6.531, 9.875, 18.266], [3.026, 9.667, 12.199], [1.248, 7.793, 22.193], [1.243, 0.792, 22.188], [1.357, 2.508, 18.625], [3.832, 9.538, 21.081], [7.638, 6.036, 22.614], [9.076, 2.543, 21.079], [7.848, 6.384, 14.876], [10.448, 9.551, 22.574], [3.826, 2.539, 21.075], [9.279, 3.217, 14.717], [6.348, 2.035, 12.654], [4.023, 9.621, 18.994], [8.177, 2.444, 16.545], [7.918, 4.736, 12.921], [6.488, 4.287, 22.181], [0.089, 0.787, 18.49], [9.085, 9.543, 21.093], [2.717, 7.79, 20.798], [5.222, 4.184, 18.39], [3.834, 0.762, 17.048], [7.079, 7.581, 17.653], [7.382, 1.677, 14.829], [9.092, 0.739, 16.987], [7.055, 10.466, 13.848], [6.265, 6.672, 12.612], [4.107, 2.51, 19.015], [9.007, 4.259, 17.028], [2.585, 9.617, 17.476], [7.96, 2.977, 13.283], [3.524, 5.914, 15.272], [1.401, 0.566, 16.89], [2.728, 6.726, 13.943], [3.143, 8.446, 14.432]]}, "structure_after_r2SCAN": {"cell_angstrom": [10.5, 10.5, 28.0], "elements": "O Si O O O O O O Si Si O O O Si O O O Si O O Si O O O Si Si O Si Si Si Si O O O O O O Si Si O Si O Si O O O O O Si Si O O O Si O O O Si O O Si O Si O O Si Si O O O O O Hf O O O Hf O O O O O O O O O Hf O Hf O O O O O O O Hf O O O O O Hf O Hf O O O Hf O Hf Hf Hf O O O Hf O Hf Hf O O O Hf Hf O Hf O Hf O O Hf O O O Hf O Hf Hf Hf O Hf O O O O Ti O O O Ti Ti O O Ti O", "tags": "110000110001111101010001101100011000100010010101110001001001010101101000212111222211222212122122111221111212222212121111211221222122111112122111111111111111", "positions_angstrom": [[2.336, 2.927, 14.572], [0.727, 1.21, 9.423], [7.84, 9.416, 5.852], [8.157, 5.403, 7.641], [1.144, 0.239, 6.099], [3.814, 4.537, 5.839], [6.698, 8.676, 10.546], [6.824, 0.861, 9.862], [5.002, 1.686, 6.374], [2.759, 5.348, 6.802], [5.724, 2.92, 5.628], [3.579, 0.658, 14.281], [0.468, 9.177, 12.448], [3.979, 9.787, 13.487], [8.87, 7.436, 12.528], [5.151, 4.45, 12.428], [7.448, 3.324, 9.15], [10.123, 3.578, 11.124], [1.737, 1.59, 8.221], [1.625, 6.185, 18.196], [8.158, 5.497, 6.014], [0.932, 2.723, 5.901], [3.029, 6.828, 6.22], [9.4, 4.674, 10.111], [9.411, 8.85, 11.975], [9.995, 9.21, 8.904], [9.623, 8.685, 10.366], [2.742, 1.786, 13.495], [6.322, 9.556, 6.418], [4.019, 7.942, 6.836], [8.679, 4.283, 8.692], [5.263, 5.776, 10.209], [0.539, 4.14, 12.312], [1.177, 5.092, 6.701], [6.14, 9.698, 8.036], [0.122, 8.522, 5.856], [1.405, 1.108, 12.88], [4.744, 5.787, 8.698], [5.435, 4.437, 6.083], [9.903, 0.354, 8.954], [5.086, 5.954, 11.828], [5.652, 0.36, 5.758], [0.051, 3.935, 6.479], [3.633, 6.569, 12.192], [9.838, 3.474, 7.873], [5.18, 2.834, 10.319], [8.956, 8.503, 7.892], [1.451, 0.162, 10.414], [1.573, 10.265, 11.956], [6.238, 2.266, 9.258], [4.578, 7.365, 8.273], [5.369, 8.294, 6.004], [9.338, 4.465, 5.525], [7.734, 6.481, 13.181], [8.583, 6.984, 5.614], [2.973, 9.179, 6.745], [0.455, 2.568, 10.198], [1.333, 9.26, 6.702], [5.412, 1.902, 7.92], [3.668, 2.342, 12.313], [9.041, 8.372, 6.27], [5.573, 9.864, 13.291], [1.845, 1.586, 6.601], [8.459, 10.07, 12.523], [5.596, 4.886, 7.645], [5.122, 2.923, 11.933], [6.573, 9.813, 9.562], [3.397, 1.702, 6.192], [7.607, 9.762, 15.146], [3.217, 5.222, 8.385], [0.969, 8.95, 8.259], [6.674, 5.241, 5.384], [6.74, 8.06, 21.968], [9.6, 9.765, 18.71], [10.697, 6.321, 22.341], [1.246, 4.187, 16.366], [8.395, 9.586, 16.957], [9.603, 6.331, 18.685], [2.639, 9.817, 22.388], [5.444, 9.809, 22.337], [2.957, 4.562, 20.564], [10.738, 4.573, 20.378], [1.943, 8.252, 16.788], [6.74, 5.339, 17.129], [2.639, 6.312, 22.382], [8.213, 1.063, 20.577], [6.739, 1.06, 21.964], [7.885, 9.814, 22.394], [0.298, 4.51, 18.196], [10.744, 1.064, 20.381], [3.891, 4.453, 16.973], [10.689, 2.825, 22.332], [2.963, 1.062, 20.573], [4.556, 6.387, 18.639], [5.494, 8.054, 20.379], [8.216, 8.067, 20.583], [0.485, 7.981, 18.24], [1.637, 9.833, 18.649], [1.065, 6.214, 14.097], [5.486, 4.559, 20.372], [2.633, 2.816, 22.383], [9.544, 2.761, 18.672], [5.442, 1.156, 18.231], [4.368, 8.271, 16.811], [2.729, 2.743, 16.794], [10.746, 8.078, 20.388], [9.726, 8.06, 16.654], [8.21, 4.568, 20.571], [4.077, 6.311, 20.855], [7.88, 2.814, 22.383], [9.328, 6.317, 20.867], [1.489, 4.566, 21.961], [0.731, 4.296, 14.303], [5.492, 1.056, 20.376], [8.989, 2.621, 11.847], [5.442, 6.305, 22.333], [5.61, 8.314, 18.292], [6.662, 2.669, 17.543], [8.371, 6.349, 16.666], [3.232, 6.546, 16.933], [5.438, 2.812, 22.33], [6.742, 10.147, 18.024], [3.12, 9.775, 12.092], [1.495, 8.067, 21.971], [1.49, 1.066, 21.966], [1.574, 2.776, 18.425], [4.079, 9.813, 20.86], [7.885, 6.31, 22.392], [9.323, 2.817, 20.858], [7.899, 6.58, 14.785], [10.695, 9.825, 22.352], [4.074, 2.813, 20.853], [9.416, 3.442, 14.602], [6.388, 2.174, 12.626], [4.249, 9.878, 18.76], [8.41, 2.706, 16.428], [7.942, 4.892, 12.839], [6.735, 4.561, 21.96], [0.324, 1.053, 18.268], [9.332, 9.817, 20.872], [2.964, 8.065, 20.576], [5.443, 4.443, 18.202], [4.078, 1.037, 16.825], [7.356, 7.855, 17.542], [7.555, 1.87, 14.744], [9.337, 0.984, 16.774], [7.169, 10.67, 13.697], [6.254, 6.791, 12.583], [4.3, 2.765, 18.794], [9.263, 4.538, 16.843], [2.821, 9.887, 17.25], [8.019, 3.141, 13.232], [3.544, 6.066, 15.033], [1.638, 0.84, 16.691], [2.734, 6.935, 13.75], [3.297, 8.594, 14.315]]}, "run_times": ["melt and quench of 2 cells with the learned potential PET-MAD, 64 runs (156 atoms): 2,020 to 5,730 s each on 4 vCPUs (AMD EPYC, Intel Xeon).", "r²SCAN relaxation, 128 runs (156 atoms): 102 to 724 s each on 16 vCPUs (AMD EPYC, Intel Xeon).", "HSE06 single point, 4 runs (156 atoms): 364 to 575 s each on 16 vCPUs (AMD EPYC)."]}